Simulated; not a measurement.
{"formula": "YMoN3", "space_group": "C2/c", "property": "surface energy and band edges", "of": {"face": "(0 0 1)", "termination": "N, with 2 N at 0.61 Å beneath it as cut"}, "method": {"name": "r²SCAN on a slab, with HSE06 for the band edges that are marked so", "program": "dft", "known_error": "In our tests on ten faces, ionisation energies were on average 0.4 eV off in HSE06 and 0.8 in r²SCAN, and up to 1.1 and 1.7 too low (MgO), and seven faces' affinities 0.3 and 0.4 eV off on average, and up to 0.9 and 1.2; the surface energy is untested."}, "notes": ["The band edges are the crystal's own, and leave out the face's states in the gap.", "The cut breaks 7.8 Y–N (2.37 to 2.47 Å) and 3.9 Mo–N (1.88 Å) bonds per nm², besides 3.9 Y–N (3.33 Å) contacts, for the two new faces together.", "The slab is bare and stoichiometric. A learned potential (PET-OMat) chose its cut and starting positions, from which r²SCAN relaxed it, with its middle held. A reconstruction may have been missed.", "The remaining notes are on the crystal's structure and ground state.", "The gap in r²SCAN is typically 20 to 30% too narrow, by our tests."], "caution": "Some of these results are doubtful; see the notes after them.", "structure": {"cell": {"a": 10.927, "b": 9.396, "c": 6.2, "beta": 110.74}, "sites": [["Y", "4e", 0, 0.0872, 0.25], ["Y", "4e", 0, 0.6981, 0.25], ["Mo", "8f", 0.2097, 0.4078, 0.2358], ["N", "8f", 0.1107, 0.1116, 0.6523], ["N", "8f", 0.1344, 0.2415, 0.1517], ["N", "8f", 0.1417, 0.4952, 0.4529]], "relaxed_in": "r²SCAN", "starting_structure": "a calculated one from the Materials Project", "slab": {"atoms": 60, "thickness_A": 17.4, "surface_cell": {"a": 7.21, "b": 7.21, "gamma": 98.6}}}, "values": {"surface_energy_J_per_m2": 1.55, "ionisation_energy_eV": 6.84, "electron_affinity_eV": 4.52, "ionisation_energy_hse06_eV": 7.29, "electron_affinity_hse06_eV": 4.3, "gap_at_face_eV": 1.8, "filled_surface_states_above_valence_top_eV": 0.52, "tensile_surface_stress_averaged_over_directions_N_per_m": 0.4, "outer_atoms_move_out_from_slab_middle_A": {"N": -0.25}}, "ground_state": {"method": "r²SCAN", "program": "dft", "energy_above_hull_meV_per_atom": 0, "magnetic_order": "none"}, "notes_on_the_results": {"notes": ["Relaxing moves N atoms by up to 3.0 Å, so the values are of a face that has rearranged, and may no longer end as it was cut.", "The surface stress isn't converged with thickness: a thinner slab gives -0.1 N/m.", "Another cut of this face gives 1.58 J/m²."]}, "run_times": {"this_property": ["The learned potential PET-OMat, first guess at the structure, which DFT may not use (20 atoms): 10 s on 4 vCPUs (AMD EPYC).", "The learned potential PET-OMat, screening and relaxations of candidate slabs, 3 runs (at most 128 atoms): from 2.6 min (1 face) to 13 min (14 faces) on 16 vCPUs (AMD EPYC), summing to 18 min.", "r²SCAN relaxation in a fixed cell, 9 runs (cell with vacuum): from 20 s (40 atoms, 9 k-points, 8 steps) to 54 s (100 atoms, 6 k-points, 4 steps) on 16 vCPUs (AMD EPYC), summing to 5.5 min.", "r²SCAN single point, 10 runs (cell with vacuum): from 12 s (40 atoms, 9 k-points) to 46 s (100 atoms, 8 k-points) on 16 vCPUs (AMD EPYC), summing to 3.3 min.", "r²SCAN single point, 6 runs: from 12 s (20 atoms, 45 k-points) to 35 s (40 atoms, 4 k-points, cell with vacuum) on 4 vCPUs (AMD EPYC), summing to 2.3 min.", "r²SCAN single point with band energies, 4 runs (cell with vacuum): from 30 s (60 atoms, 9 k-points, bands at 20 k-points) to 90 s (100 atoms, 8 k-points, bands at 17 k-points) on 16 vCPUs (AMD EPYC), summing to 3.2 min.", "r²SCAN single point with band energies, 2 runs (20 atoms, bands at 1 k-point): 10 s (36 k-points) and 10 s (30 k-points) on 4 vCPUs (AMD EPYC).", "HSE06 single point with band energies (20 atoms, 36 k-points, bands at 5 k-points): 26 s on 16 vCPUs (AMD EPYC).", "HSE06 single point, 4 runs (4 k-points, cell with vacuum): from 6.9 min (40 atoms) to 15 min (60 atoms) on 16 vCPUs (AMD EPYC), summing to 44 min.", "Together these used 20 vCPU-hours.", "These runs were for 5 cuts of its faces together."]}}